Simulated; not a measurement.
{"formula": "Li4NH", "space_group": "I4_1/a", "property": "elastic stiffness", "method": {"name": "r²SCAN, from the stresses under strains of about 1% with the atoms relaxed, at 0 K", "program": "dft", "known_error": "In our tests of r²SCAN on semiconductors and insulators without moments, the bulk modulus was typically 6% from the measured one (167 crystals), and the shear modulus 4%, mostly too high (57)."}, "notes": ["The constants are the independent ones, in Voigt's notation, with x along a and y in the plane of a and b.", "The remaining notes are on the crystal's structure and ground state.", "The gap in r²SCAN is typically 20 to 30% too narrow, by our tests."], "values": {"bulk_modulus_GPa": null, "shear_modulus_GPa": null, "young_modulus_GPa": null, "poisson_ratio": null, "elastically_stable": null, "elastic_constants_GPa": {"C11": 92.7, "C12": 19.4, "C13": 19.3, "C33": 131, "C44": 35.8, "C66": 8.9, "C16": 17.5}, "density_g_per_cm3": 1.24}, "structure": {"origin_choice": 2, "cell": {"a": 4.831, "c": 9.832}, "sites": [["Li", "16f", 0.1922, 0.0441, 0.2824], ["N", "4a", 0, 0.25, 0.125], ["H", "4b", 0, 0.25, 0.625]], "relaxed_in": "r²SCAN", "starting_structure": "a measured one from the Crystallography Open Database"}, "ground_state": {"method": "r²SCAN", "program": "dft", "energy_above_hull_meV_per_atom": 0, "magnetic_order": "none"}, "notes_on_the_results": {"notes": ["Hill's mean would give a bulk modulus of 47.5 GPa and a shear modulus of 17.8 GPa. Those may be far off, and don't count as results, since a strain in the proportions ε₁ = −0.2, ε₂ = 0.2, ε₆ = 1 costs too little to tell whether the crystal is mechanically stable."]}, "run_times": {"this_property": ["r²SCAN relaxation in a fixed cell for the elastic constants, 4 runs (12 atoms, 144 k-points): from 7 s (5 steps) to 8 s (4 steps) on 16 vCPUs (AMD EPYC), summing to 30 s.", "r²SCAN relaxation in a fixed cell for the elastic constants (12 atoms, 144 k-points, 1 step): 8 s on 4 vCPUs (AMD EPYC).", "Together these used 8.5 vCPU-minutes."]}}